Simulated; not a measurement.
{"formula": "Ba3ScZn4", "space_group": "P4/mmm", "property": "orbital make-up of the electronic states", "method": {"name": "r²SCAN, with Löwdin's projections of the states", "program": "our DFT code", "known_error": "In our tests on 61 crystals, our DFT code and VASP agreed within 0.05 eV on a centre and 1 point on a share nine times in ten, but another choice of orbitals often changes a share by 10 to 60% of itself, and typically moves a centre by 0.1 eV, or by 0.3 for an early metal's d and 0.7 for a metal's p."}, "notes": ["Our DFT code projects the states on free atoms' orbitals, made orthogonal by Löwdin's method, and our own script averages over energy, so counts and shares are approximate.", "A shell's centre is the mean energy of the middle 80% of its filled states, over all its element's atoms, and its marks are the means around their 10% and 90% points. Its count includes its share of the bonds, so a formally empty shell has one too.", "In our tests against measurement (in arXiv:1505.05245 and arXiv:2007.11150), r²SCAN put the d states of Zn and Cd 1.6 to 3.2 eV too high.", "Energies are from the Fermi level, and states are counted down to −17 eV. A shell may have gaps between its marks, so its centre is a mean and needn't be a level. Weight in a distant band can pull a mark far out, and the centre too.", "Densities of states are of both spins, and are converged to about 5%, except beside narrow peaks and in dips. Those at the Fermi level are averaged over about 0.1 eV, so beside a steep edge they take in its tail.", "The rest of the states lies in shells that aren't named, such as most elements' outer s, or in no orbital, as between the atoms. Most metals' empty p shells aren't projected on, so their neighbours' counts and shares take in part of that weight.", "The empty d shell of Ba is projected on for the shares, and not for the counts.", "The d shells of Ba and Sc are wide enough to take in part of the neighbours' states, so their weight in the filled states and at the Fermi level can be too high.", "These states are calculated without spin–orbit coupling, which would split Ba 5p."], "caution": "The crystal's structure or ground state is in some doubt; see the notes after the results.", "structure": {"cell": {"a": 3.801, "c": 15.987}, "sites": [["Ba", "1a", 0, 0, 0], ["Ba", "2g", 0, 0, 0.2711], ["Sc", "1b", 0, 0, 0.5], ["Zn", "2h", 0.5, 0.5, 0.1332], ["Zn", "2h", 0.5, 0.5, 0.4183]], "relaxed_in": "r²SCAN", "starting_structure": "a guess, made by putting other elements into a known structure and scaling its cell"}, "values": {"filled_shells": {"Ba 5p": {"electrons_per_atom": 6.0, "centre_eV": -14.05, "lower_mark_eV": -14.5, "upper_mark_eV": -13.6}, "Sc 3d": {"electrons_per_atom": 2.2, "centre_eV": -1.2, "lower_mark_eV": -4.2, "upper_mark_eV": -0.2}, "Zn 3d": {"electrons_per_atom": 10.0, "centre_eV": -7.22, "lower_mark_eV": -7.4, "upper_mark_eV": -7.0}}, "states_at_the_fermi_level_per_eV_per_atom": 0.64, "mean_states_per_eV_per_atom_in_ranges_from_the_fermi_level": {"−1.5 to 0 eV": 0.67, "−0.3 to 0 eV": 0.81, "0 to 0.3 eV": 0.73, "0 to 1.5 eV": 0.87}, "shares_at_the_fermi_level_percent": {"Ba 5d": 45, "Sc 3d": 22, "Zn 3d": 1, "the rest": 33}, "states_at_the_fermi_level_per_eV_per_atom_of_its_element": {"Ba 5d": 0.77, "Sc 3d": 1.11, "Zn 3d": 0.007}}, "ground_state": {"method": "r²SCAN", "program": "our DFT code", "energy_above_hull_meV_per_atom": 121, "magnetic_order": "none"}, "notes_on_the_results": {"notes": ["Within 1.5 eV of the Fermi level the density of states, per eV and atom and averaged over about 0.1 eV, is highest (1.35) at +1.00 eV. It stays above half of that from +0.12 to +1.18 eV. Within 1.5 eV of the Fermi level it is lowest (0.23) at the lower end of that range.", "The remaining notes are on the crystal's structure and ground state.", "The crystal's relaxation moved far from the starting structure."]}, "run_times": {"this_property": ["Our DFT code, r²SCAN single point with density of states, 2 runs (8 atoms, 243 k-points, 1,445-point k-mesh for the density of states): 15 to 16 s each on 16 vCPUs (AMD EPYC).", "Of these, the runs added for the analysis of the shells (methods run: r²SCAN) used 4.3 vCPU-minutes.", "Of these, the runs added for the analysis of the Fermi level (methods run: r²SCAN) used 4.0 vCPU-minutes.", "A calculation may also rest on runs that weren't added for it."]}}